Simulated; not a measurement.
{"formula": "Zn2MoO4(TeO3)", "space_group": "P2_1", "property": "an insulator's gap by self-consistent GW, the same whatever the starting functional", "method": {"name": "QSGW, starting from the crystal as relaxed in r²SCAN", "program": "VASP 6.6.1; our DFT code", "as_run": ["QSGW, by VASP on top of our DFT code's G₀W₀, on the structure that r²SCAN relaxed in our DFT code, without spin–orbit coupling or phonons. Starting from HSE06, the levels and orbitals are iterated in both G and the screening."], "by_quantity": ["band gap, least direct gap: QSGW"], "in_general": "Quasiparticle self-consistent GW iterates the levels and orbitals until they reproduce themselves, so it doesn't depend on the starting functional. Its screening lacks the attraction between electrons and holes and is too weak, so its gaps were 0.55 eV wider than measured ones on average over 154 crystals (Großmann and colleagues, 2025). Spin–orbit coupling and phonons, which both narrow gaps, are left out. Our DFT code calculates the first step and VASP the further cycles. Our own scripts extrapolate the first step in plane waves and k-points, add the cycles' change, corrected for their coarse mesh, and interpolate onto denser bands."}, "notes": ["QSGW, by VASP on top of our DFT code's G₀W₀, on the structure that r²SCAN relaxed in our DFT code, without spin–orbit coupling or phonons. Starting from HSE06, the levels and orbitals are iterated in both G and the screening."], "structure": {"cell": {"a": 5.163, "b": 8.43, "c": 7.267, "beta": 99.53}, "sites": [["Zn", "2a", 0.0233, 0, 0.2616], ["Zn", "2a", 0.4476, 0.176, 0.9859], ["Mo", "2a", 0.4227, 0.67, 0.4832], ["Te", "2a", 0.0141, 0.8886, 0.8574], ["O", "2a", 0.1882, 0.346, 0.954], ["O", "2a", 0.2057, 0.6972, 0.8689], ["O", "2a", 0.2212, 0.5204, 0.5522], ["O", "2a", 0.2454, 0.8484, 0.4473], ["O", "2a", 0.2522, 0.9891, 0.0487], ["O", "2a", 0.2872, 0.1935, 0.3453], ["O", "2a", 0.4966, 0.1096, 0.7337]], "relaxed_in": "r²SCAN", "starting_structure": "a measured one from the Crystallography Open Database"}, "values": {"band_gap_by_QSGW_in_eV": 6.75, "least_direct_gap_by_QSGW_in_eV": 6.75}, "notes_on_the_results": {"notes": ["Band gap by QSGW: 6.75 eV, direct, at Γ. Other k-points, in another valley or along a flat band, lie so near an edge in energy that whether the gap is direct is too close to tell. Taken at face value, the valence band is 0.05 eV lower at a point near k = (0.36, 0, −0.36) than at Γ. Here k is in the reciprocal axes of the conventional cell.", "Between the two edge states HSE06 gives a gap of 4.80 eV, one step of GW from it gives 6.12 and QSGW gives 6.75.", "Spin–orbit coupling changes r²SCAN's gap by under 0.02 eV, which isn't included."], "on_the_method": {"caveats": ["The numerical error is about ±0.13 eV, its largest part from the cycles' k-mesh."], "uncertainty_of_the_calculation": {"band gap": "0.13 eV"}}}, "run_times": {"this_calculation": ["Our DFT code, G₀W₀@HSE06 quasiparticle energies with their ground state, 2 runs (22 atoms, 804 bands, 100 eV screening cutoff): 77 s (12 k-points) and 92 s (20 k-points) on 16 vCPUs.", "Our DFT code, G₀W₀@r²SCAN quasiparticle energies with their ground state, 3 runs (22 atoms, 2 k-points): from 36 s (804 bands, 100 eV screening cutoff) to 2.6 min (1,613 bands, 165 eV screening cutoff) on 4 vCPUs (Intel Xeon), summing to 4.5 min.", "Our DFT code, G₀W₀@r²SCAN quasiparticle energies with their ground state (22 atoms, 2 k-points, 3,082 bands, 260 eV screening cutoff): 74 s on 16 vCPUs (AMD EPYC).", "Our DFT code, r²SCAN single point with band energies, 3 runs (22 atoms, 36 k-points): from 43 s (bands at 1 k-point) to 94 s (bands at 2 k-points) on 4 vCPUs (Intel Xeon), summing to 3.1 min.", "Our DFT code, r²SCAN+SOC single point with band energies (22 atoms, 36 k-points, with a search for the band edges over many further k-points): 3.5 min on 16 vCPUs (Intel Xeon)."]}}